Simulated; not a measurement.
{"formula": "Ce4UO10", "space_group": "I4/m", "property": "electric field gradients and quadrupole couplings", "method": {"name": "r²SCAN+U (U = 1 eV on Ce and 1 eV on uranium)", "program": "dft", "known_error": "In our tests on 74 crystals, none a known magnet or with a U, 83 quadrupole couplings lay typically 10% from the measured ones, but small ones can be far off, and in four salts with nearly degenerate d orbitals Fe's Mössbauer splittings were mostly 1.6 to 3 times too large."}, "notes": ["The gradients are for atoms at rest. Vzz is the tensor's principal value of largest size. A coupling is the size of eQVzz/h, for the isotope's tabulated quadrupole moment Q (Stone, IAEA, INDC(NDS)-0833, 2021). A site's number counts its element's sites in the structure's order.", "Spin–orbit coupling is left out, which can move the gradients at and beside Ce and U. In our tests it moved some heavy elements' by next to nothing, and Bi's in Bi₂Se₃ by over half.", "The remaining notes are on the crystal's structure and ground state.", "The ground state's moments on uranium are the spins alone, without the orbital moments that spin–orbit coupling brings. The real moments on uranium, and their order, may be quite different, or they may vanish.", "r²SCAN+U can choose the wrong magnetic order, or give one to a crystal that really has none."], "caution": "Some of these results are doubtful; see the notes after them.", "structure": {"cell": {"a": 8.626, "c": 5.445}, "sites": [["Ce", "8h", 0.1989, 0.4005, 0], ["U", "2a", 0, 0, 0], ["O", "4d", 0, 0.5, 0.25], ["O", "16i", 0.0983, 0.1937, 0.2423]], "relaxed_in": "r²SCAN+U (U = 1 eV on Ce and 1 eV on uranium)", "starting_structure": "a calculated one from the Alexandria database"}, "values": {"sites": {"Ce": {"Vzz_1e21_V_per_m2": null}, "U": {"Vzz_1e21_V_per_m2": null}, "O1": {"Vzz_1e21_V_per_m2": -0.34, "asymmetry": 0.84, "Vzz_axis": "along c", "isotope": "17O", "quadrupole_coupling_size_MHz": 0.212, "highest_NQR_line_MHz": 0.057}, "O2": {"Vzz_1e21_V_per_m2": 1.25, "asymmetry": 0.65, "isotope": "17O", "quadrupole_coupling_size_MHz": 0.775, "highest_NQR_line_MHz": 0.218}}}, "ground_state": {"method": "r²SCAN+U", "program": "dft", "energy_above_hull_meV_per_atom": 7, "magnetic_order": "ferromagnetic"}, "notes_on_the_results": {"notes": ["In 10²¹ V/m², Vzz comes out as +3.75 (asymmetry 0.82) at Ce and +18.7 (asymmetry 0.45) at U. That isn't given as a value, since the f shell may be partly filled, and this calculation can't be relied on for which of its orbitals are filled.", "By Löwdin's projections, O1's p orbital along the axis of Vzz holds 1.62 electrons, and the two across it 1.61 each on average; O2's p orbital along the axis of Vzz holds 1.58 electrons, and the two across it 1.62 each on average. These counts move charge from anions to cations, so they compare only between sites with like neighbours, and to about 0.03 electron. In our tests an imbalance of under 0.2 electron followed the gradient poorly.", "The gradients are those of the magnetic state, whose order, uneven filling of the orbitals or slight distortion can give a site a gradient or an asymmetry that the structure's symmetry forbids. Where it makes a site's atoms differ, the largest is given. Vzz runs from +0.82 to +1.25 at O2 and from +1.92 to +3.75 at Ce. An NQR line leaves out the hyperfine field of that order, which would split it.", "Where the asymmetry is near 1, Vzz's sign and axis say little.", "The remaining notes are on the crystal's structure and ground state.", "An order of the f orbitals strains the crystal by up to 1.6% and shifts atoms by up to 0.06 Å, which is averaged out in the structure that is given.", "The electrons with a U may settle in several states, and this is the lowest that a search found in this cell. An order of f orbitals can distort a crystal far more here than it really does.", "The ground state's Fermi level lies about 0.1 eV above a gap of about 0.8 eV, with 1 electron between them for every 15 atoms.", "The crystal comes out as a metal with its U, which suits insulators: a U favours moments, and an order of charges or orbitals that would open a gap can be missed."]}, "run_times": {"this_property": ["r²SCAN+U single point with electric field gradients, 2 runs (15 atoms, spin-polarised): 2.1 min (486 k-points) and 5.3 min (1,008 k-points) on 16 vCPUs (Intel Xeon).", "r²SCAN+U single point (15 atoms, 576 k-points, spin-polarised): 4.3 min on 16 vCPUs (Intel Xeon).", "Together these used 3.1 vCPU-hours."]}}